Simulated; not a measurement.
{"formula": "Na3Y2ScTe6", "space_group": "C2/m", "property": "refractive index and optical absorption", "method": {"name": "r²SCAN+rVV10 by independent particles, moved to HSE06's gap, without excitons, local fields, phonons or spin–orbit coupling", "program": "dft", "known_error": "In our tests on 54 crystals with direct gaps over 1.2 eV, it missed the refractive index measured below the gap by 3% on average, while Abbe numbers were about a quarter too high, and absorption near the edge was often only half the measured."}, "notes": ["If p, d or f levels of Te form a band edge, spin–orbit coupling mixes them, which can brighten a weak or forbidden transition, though not one that parity forbids, and can shrink the spread between polarisations.", "The onsets share the error of HSE06's gap. In our tests on 150 semiconductors to which it gave 1 to 4 eV, HSE06 missed the measured gap by 0.3 eV on average, and was up to about 1 eV too narrow in ionic ones.", "Coordinates of k are in the reciprocal axes of the conventional cell.", "The remaining notes are on the crystal's structure and ground state.", "The gap in r²SCAN+rVV10 is typically 20 to 30% too narrow, by our tests.", "With spin–orbit coupling a gap in r²SCAN+rVV10 is usually too narrow, so it needn't be nearer the real one than the gap without."], "caution": "Some of these results are doubtful; see the notes after them.", "structure": {"cell": {"a": 7.511, "b": 13.015, "c": 7.834, "beta": 108.65}, "sites": [["Na", "2a", 0, 0, 0], ["Na", "4g", 0, 0.3297, 0], ["Y", "4h", 0, 0.1661, 0.5], ["Sc", "2d", 0, 0.5, 0.5], ["Te", "4i", 0.2555, 0, 0.7316], ["Te", "8j", 0.238, 0.3388, 0.7313]], "relaxed_in": "r²SCAN+rVV10", "starting_structure": "a calculated one from the Alexandria database"}, "values": {"refractive_index_at_long_wavelengths": 2.65, "electronic_permittivity": 7.0, "refractive_index_at_589_nm": 3.05, "refractive_index_at_589_nm_by_polarisation": {"perpendicular to the ab plane": 2.78, "along b": 3.17, "along a": 3.18}, "birefringence_at_long_wavelengths": 0.191, "birefringence_at_589_nm": 0.396, "abbe_number": null, "onset_of_direct_absorption_at_1_per_μm_eV": 2.41, "onset_above_band_gap_eV": 0.73, "onset_of_direct_absorption_at_10_per_μm_eV": 2.57, "direct_absorption_at_589_nm_per_μm": 0, "efficiency_of_an_ideal_solar_cell_0.5_μm_thick_by_direct_absorption_percent": 9.2}, "ground_state": {"method": "r²SCAN+rVV10", "program": "dft", "energy_above_hull_meV_per_atom": 5, "magnetic_order": "none"}, "notes_on_the_results": {"notes": ["Every transition is moved up by 0.46 eV, which makes the least direct gap 2.39 eV, as in HSE06. The band gap in HSE06 is 1.68 eV, and without phonons nothing is absorbed between the two.", "The transition across r²SCAN+rVV10's least direct gap, at a point near k = (0, 0.73, 0), is forbidden or nearly so: its Kane energy 2|p|²/m is under 0.01 eV. The first transition at that point whose mean Kane energy is 1 eV or more lies 0.87 eV higher.", "Some polarisation reaches 1 per μm at 2.40 eV, and at 2.59 eV all of them do, a spread of 0.19 eV. The first polarisation lies along b and the last perpendicular to the ab plane, 90° apart.", "Up to 9 eV, the mean ε₂, smoothed by 0.1 eV, has peaks of 10 at 3.1 eV and 8.8 at 5.0 eV.", "The mean index rises by 0.6671 from 656 to 486 nm, for an Abbe number of 3.1, which doesn't count, since the crystal absorbs at or near those wavelengths.", "Sunlight (AM1.5G) offers 23.0 mA/cm² above the band gap of 1.68 eV, of which a film 500 nm thick on a mirror, with no reflection at its front, absorbs 7.4 by direct transitions. With only the radiative loss of a perfect absorber with that gap, a film's efficiency would be 9.2%. With so indirect a gap a real film also absorbs with a phonon's help, as silicon does, and could be far more efficient.", "Spin–orbit coupling, which is left out, narrows the least direct gap by 0.17 eV, and may move the onsets by as much. A solar cell's efficiency could be far from this one."]}, "run_times": {"this_property": ["HSE06 single point with band energies (12 atoms, 36 k-points, bands at 5 k-points): 35 s on 16 vCPUs (Intel Xeon).", "r²SCAN+rVV10 single point with independent-particle optics (12 atoms, 60 k-points, 157 bands, k·p interpolation between the k-points): 2.2 min on 4 vCPUs (Intel Xeon).", "r²SCAN+rVV10 single point with independent-particle optics (12 atoms, 60 k-points, 1 k-point for the optics, 38 empty bands): 52 s on 4 vCPUs (Intel Xeon).", "Together these used 22 vCPU-minutes."]}}